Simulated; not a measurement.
{"formula": "ScF3", "space_group": "Pm-3m", "property": "the elastic constants, and the bulk, shear and Young's moduli", "method": {"name": "small strains, starting from the crystal as relaxed in AM05", "program": "VASP 6.6.1", "run_in": "AM05", "as_run": ["VASP strained the relaxed crystal, in AM05."], "in_general": "The cell is strained slightly along each independent direction, its atoms are relaxed, and the elastic constants are read from the stresses, in the ground state's own method and magnetic order. The moduli are Hill's means for a dense polycrystal at 0 K. They say how a perfect crystal gives at first, and nothing of when it yields or breaks. Our DFT code, VASP or ABINIT gives the forces and stresses, and our own scripts fit the constants to them. Outside our DFT code they also relax the atoms, and they correct VASP's stress for its cutoff."}, "notes": ["VASP strained the relaxed crystal, in AM05."], "caution": "Some of these results are doubtful; see the notes after them.", "values": {"bulk_modulus_in_GPa": 93, "shear_modulus_in_GPa": 42, "Young's_modulus_in_GPa": 111}, "structure": {"cell": {"a": 4.031}, "sites": [["Sc", "1a", 0, 0, 0], ["F", "3d", 0.5, 0, 0]], "relaxed_in": "AM05", "starting_structure": "a measured one from the Crystallography Open Database"}, "notes_on_the_results": {"notes": ["Elastic constants in GPa (atoms relaxed under strains of about 1%): C₁₁ = 243, C₁₂ = 18.3, C₄₄ = 19.0.", "A polycrystal, by Hill's mean: bulk modulus 93.3 GPa, shear modulus 42.4 GPa, Young's modulus 111 GPa, Poisson's ratio 0.30. The crystal is so anisotropic that the mean is only a rough guide, since Reuss's and Voigt's bounds put the shear modulus between 28.5 and 56.4 GPa."]}, "run_times": {"this_calculation": ["The learned potential PET-OMat, finite-difference Hessian to precondition DFT's relaxation, 2 runs (4 atoms): 1 s each on 4 vCPUs (Intel Xeon).", "VASP, AM05 relaxation in a fixed cell for the elastic constants, 2 runs (4 atoms, 7×7×7 k-mesh, 1 step): 20 to 23 s each on 16 vCPUs (AMD EPYC).", "Together these used 12 vCPU-minutes."]}}